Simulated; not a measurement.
{"formula": "NaY(NH2)4", "space_group": "Cc", "property": "relaxed structure and formation energy", "method": {"name": "r²SCAN", "program": "dft", "known_error": "On compounds other than oxides and halides in our tests, it missed measured formation enthalpies by 0.06 eV per atom and volumes by 1.6% on average. Its competing phases and elements may have used any of our builds. Put on one zero, their energies agreed within 0.13 meV per atom in nine of ten, but about one magnetic run in fifty ended in another state."}, "notes": ["The hull is built from a list of measured and predicted phases of these elements, in the same method. Most of those were relaxed by a learned potential and then loosely by DFT, which in a few left the potential's cell as it was.", "In our tests the cohesive energies of 22 transition metals missed by 0.4 eV per atom on average, and a compound carries its elements' errors in proportion.", "The formation energy leaves out zero-point energy, which matters with so much hydrogen, and in our tests those of compounds rich in N–H bonds lay 0.06 to 0.19 eV per atom below their measured enthalpies.", "A label such as N1 counts that element's sites, in the structure's order.", "The formation energy is relative to bcc Na, hcp Y (ferromagnetic in r²SCAN, unlike the real metal; the moments lower that metal by about 40 meV per Y atom), N₂ molecules and H₂ molecules.", "Our list of phases has no other structure of this formula, so none was compared.", "The gap in r²SCAN is typically 20 to 30% too narrow, by our tests."], "structure": {"cell": {"a": 7.029, "b": 15.454, "c": 6.007, "beta": 124.49}, "sites": [["Na", "4a", 0, 0.045, 0], ["Y", "4a", 0.0184, 0.1841, 0.5012], ["N", "4a", 0.2469, 0.0733, 0.5019], ["N", "4a", 0.2649, 0.3037, 0.5194], ["N", "4a", 0.273, 0.1973, 0.9821], ["N", "4a", 0.278, 0.4203, 0.01], ["H", "4a", 0.1414, 0.3484, 0.3991], ["H", "4a", 0.1643, 0.4511, 0.8318], ["H", "4a", 0.1726, 0.3919, 0.0546], ["H", "4a", 0.2027, 0.2146, 0.0843], ["H", "4a", 0.3276, 0.283, 0.4119], ["H", "4a", 0.3583, 0.08, 0.4459], ["H", "4a", 0.349, 0.0467, 0.6901], ["H", "4a", 0.3889, 0.1499, 0.0965]], "relaxed_in": "r²SCAN", "before_relaxation": {"source": "a guess, made by putting other elements into another crystal's structure, and relaxing or resizing it with learned potentials", "space_group": "Cc", "cell": {"a": 7.058, "b": 15.885, "c": 5.987, "beta": 125.57}, "sites": [["Na", "4a", 0, 0.0392, 0], ["Y", "4a", 0.0034, 0.184, 0.4989], ["N", "4a", 0.2364, 0.0765, 0.5009], ["N", "4a", 0.2426, 0.3014, 0.5103], ["N", "4a", 0.2649, 0.1992, 0.9872], ["N", "4a", 0.2695, 0.4221, 0.0016], ["H", "4a", 0.1183, 0.3454, 0.389], ["H", "4a", 0.1538, 0.4518, 0.8196], ["H", "4a", 0.1665, 0.4025, 0.0593], ["H", "4a", 0.1924, 0.2127, 0.0886], ["H", "4a", 0.3135, 0.2864, 0.4081], ["H", "4a", 0.3416, 0.0916, 0.4424], ["H", "4a", 0.3488, 0.0479, 0.6862], ["H", "4a", 0.3881, 0.1547, 0.1061]]}}, "values": {"formation_energy_eV_per_atom": -0.617, "energy_above_hull_meV_per_atom": 0, "cohesive_energy_eV_per_atom": 3.69, "band_gap_eV": 3.5, "gap_is_direct": false, "least_direct_gap_eV": 3.57, "density_g_per_cm3": 2.17, "volume_Å3_per_atom": 9.6, "magnetic_order": "none", "dimensions_of_bonding": 3, "is_polar": true, "nearest_neighbours_Å": {"N–H": 1.02, "Y–N": 2.35, "Na–N": 2.49}, "neighbours": {"Na": "6 N (4 at 2.49 to 2.52 and 2 at 2.90 to 3.08 Å) [NaN₆ octahedron, uneven bonds, angles 76 to 104°]", "Y": "6 N at 2.35 to 2.49 Å [YN₆ octahedron, angles 82 to 96°]", "N1 and N4": "2 H at 1.02 Å (103° apart), 1 Y at 2.35 to 2.36 Å and 2 Na at 2.49 to 2.52 Å", "N2 and N3": "2 H at 1.02 Å (105° apart), 2 Y at 2.39 to 2.49 Å (Y–N–Y 98°) and 1 Na at 2.90 to 3.08 Å", "H1, H5 and H8": "1 N at 1.02 Å, facing 1 N at 2.67 to 2.73 Å (N–H···N 151 to 164°)", "H2": "1 N at 1.02 Å, facing 1 N at 3.09 Å (N–H···N 149°, beyond van der Waals contact)", "H3, H4, H6 and H7": "1 N at 1.02 Å, facing 1 N at 2.75 to 3.00 Å (N–H···N 132 to 157°, beyond van der Waals contact)"}, "shortest_distances_of_other_pairs_Å": {"Na–Na": 3.31, "Na–Y": 3.54, "Y–Y": 3.68}, "lowest_mixture_of_other_formulas": [{"formula": "NH3", "space_group": "P2_13", "share_of_atoms": 0.571, "formation_energy_eV_per_atom": -0.34, "structure_is_from": "the Materials Project"}, {"formula": "NaNH2", "space_group": "Fddd", "share_of_atoms": 0.286, "formation_energy_eV_per_atom": -0.415, "structure_is_from": "the Materials Project"}, {"formula": "YN", "space_group": "Fm-3m", "share_of_atoms": 0.143, "formation_energy_eV_per_atom": -1.959, "structure_is_from": "the Materials Project"}], "energy_above_that_mixture_meV_per_atom": -24}, "notes_on_the_results": {"notes": ["DFT reaches this structure both by itself and after a learned potential has taken the relaxation's first steps. No distortion of lower symmetry was looked for, except any that an order of spins or orbitals brings, so the crystal may be unstable against one.", "Through its 6 N, Na shares edges with 2 Na and 3 Y, and corners with 2 Y. Through its 6 N, Y shares edges with 3 Na and 2 Y, and corners with 2 Na.", "No moments survive from a start with parallel spins.", "The band gap is indirect, from a point near k = (0.4, 0.92, −0.1) to Γ. The least direct gap lies at Γ. Here k is in the reciprocal axes of the conventional cell."]}, "run_times": {"relaxation_and_ground_state": ["The learned potential PET-MAD, first guess at the structure, which DFT may not use (28 atoms): 20 s on 4 vCPUs (AMD EPYC).", "r²SCAN single point, 3 runs (28 atoms): from 7 s (40 k-points, spin-polarised) to 9 s (144 k-points) on 16 vCPUs (AMD EPYC), summing to 23 s.", "r²SCAN relaxation, 3 runs (28 atoms): from 8 s (24 k-points, 5 steps) to 13 s (40 k-points, 11 steps) on 16 vCPUs (AMD EPYC), summing to 31 s.", "r²SCAN single point with band energies, 3 runs (28 atoms, 40 k-points): from 6 s (bands at 21 k-points) to 9 s (bands at 80 k-points) on 16 vCPUs (AMD EPYC), summing to 21 s.", "Together these used 21 vCPU-minutes."]}}